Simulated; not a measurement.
{"formula": "Tl4MoF7", "space_group": "C2/m", "property": "effective masses", "method": {"name": "r²SCAN+U without spin–orbit coupling or phonons, as the bare bands' conductivity masses, averaged over each edge's carriers at 300 K", "program": "The DFT code and BoltzTraP2 26.3.1"}, "notes": ["A carrier's mass is the harmonic mean over directions.", "The distance to the next band is the least at one k-point, among the states within 0.1 eV of the edge.", "The masses are averaged over magnetic domains.", "Spin–orbit coupling on its heavy atoms can change the masses markedly.", "The moments are held in their order, which a real crystal may have lost at 300 K. Another order, even of nearly the same energy, can halve or double a heavy mass.", "Values are capped at 50 mₑ. A heavier mass is only rough, and the interpolation's noise can make it far too light.", "These masses can depend strongly on the U, and with the same U two codes differed by a quarter in one of our tests. Real carriers in such a crystal may hop as small polarons, which are left out.", "The remaining notes are on the crystal's structure and ground state.", "The gap in r²SCAN+U may be too narrow, but a U on Mo or W can also open a gap in a crystal that is really a metal.", "r²SCAN+U can choose the wrong magnetic order, or give one to a crystal that really has none."], "caution": "Some of these results are doubtful; see the notes after them.", "values": {"electron_mass_mₑ": 1.0, "electron_masses_by_direction_mₑ": {"along b": 0.61, "at 18° from c": 1.2, "at 18° from the normal to the bc plane": 2.3}, "electron_density_of_states_mass_mₑ": 2.4, "effective_density_of_conduction_states_at_300_K_per_cm3": 9.1e+19, "distance_to_the_next_conduction_band_of_its_spin_eV": 0.01, "hole_mass_mₑ": 21, "hole_masses_by_direction_mₑ": {"along a": 8.1, "along b": "over 50", "normal to the ab plane": "over 50"}, "hole_density_of_states_mass_mₑ": 12, "effective_density_of_valence_states_at_300_K_per_cm3": 1.1e+21, "distance_to_the_next_valence_band_of_its_spin_eV": 0.05}, "structure": {"cell": {"a": 12.715, "b": 4.171, "c": 10.876, "beta": 120.93}, "sites": [["Tl", "4i", 0.1865, 0, 0.7959], ["Tl", "4i", 0.4041, 0, 0.5962], ["Mo", "2a", 0, 0, 0], ["F", "2b", 0, 0.5, 0], ["F", "4i", 0.0543, 0, 0.2128], ["F", "4i", 0.1817, 0, 0.0546], ["F", "4i", 0.2065, 0, 0.5695]], "relaxed_in": "r²SCAN+U (U = 2.7 eV on Mo)", "starting_structure": "a calculated one from the Alexandria database"}, "ground_state": {"method": "r²SCAN+U", "program": "dft", "energy_above_hull_meV_per_atom": 32, "magnetic_order": "antiferromagnetic"}, "notes_on_the_results": {"notes": ["Holes: 8.14 mₑ along a, 58 along b and 380 normal to the ab plane, with a harmonic mean of 21.0. Their density-of-states mass, with all bands and valleys, is 12.4 mₑ. At the edge's own wavevector, the next band of its spin lies 0.19 eV lower. Among the states within 0.1 eV of the edge, that vertical distance falls to about 0.05 eV.", "The magnetic cell is twice as large as the crystal's primitive cell. That folds the bands, so the next band can be the same one, brought from another wavevector."], "on_the_method": {"known_error": "We have no test on magnets or on bands as narrow as its holes', whose masses depend strongly on the functional and the U, and whose real carriers often hop as small polarons."}}, "run_times": {"this_property": ["r²SCAN+U single point with band energies, 6 runs (24 atoms, 80 k-points, spin-polarised): from 37 s (bands at 1 k-point) to 3.4 min (bands at 288 k-points) on 16 vCPUs (Intel Xeon), summing to 12 min.", "BoltzTraP2, band interpolation and Boltzmann transport (24 atoms, 14 bands, 574 irreducible k-points): 6 s on 4 vCPUs (AMD EPYC).", "Together these used 3.2 vCPU-hours."]}}